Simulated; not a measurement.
{"formula": "CuCoPtS4", "space_group": "Imma", "property": "electric field gradients and quadrupole couplings", "method": {"name": "r²SCAN", "program": "dft", "known_error": "In our tests on 74 crystals, 83 quadrupole couplings of various elements lay typically 10% from the measured ones, and within 25% four times in five, though small ones can be far off."}, "notes": ["The gradients are for atoms at rest. Vzz is the tensor's principal value of largest size. A coupling is the size of eQVzz/h, for the isotope's tabulated quadrupole moment Q (Stone, IAEA, INDC(NDS)-0833, 2021). A site's number counts its element's sites in the structure's order.", "Spin–orbit coupling is left out, which can move the gradients at and beside Pt. In our tests it moved some heavy elements' by next to nothing, and Bi's in Bi₂Se₃ by over half.", "The remaining notes are on the crystal's structure and ground state.", "r²SCAN puts Cu's and Ag's filled d levels too high, so such a compound's gap is typically 0.6 to 1.1 eV too narrow, and can close."], "caution": "Some of these results are doubtful; see the notes after them.", "structure": {"cell": {"a": 6.775, "b": 6.952, "c": 9.717}, "sites": [["Cu", "4e", 0, 0.25, 0.6305], ["Co", "4c", 0.25, 0.25, 0.25], ["Pt", "4a", 0, 0, 0], ["S", "8h", 0, 0.0297, 0.2445], ["S", "8i", 0.2369, 0.25, 0.0171]], "relaxed_in": "r²SCAN", "starting_structure": "a calculated one from the Alexandria database"}, "values": {"sites": {"Cu": {"Vzz_1e21_V_per_m2": 0.41, "asymmetry": 0.93, "Vzz_axis": "along a", "isotope": "63Cu", "quadrupole_coupling_size_MHz": 2.17, "highest_NQR_line_MHz": 1.23}, "Co": {"Vzz_1e21_V_per_m2": -3.38, "asymmetry": 0.32, "isotope": "59Co", "quadrupole_coupling_size_MHz": 34.3, "highest_NQR_line_MHz": 7.27}, "Pt": {"Vzz_1e21_V_per_m2": null}, "S1": {"Vzz_1e21_V_per_m2": 5.34, "asymmetry": 0.04, "isotope": "33S", "quadrupole_coupling_size_MHz": 8.96, "highest_NQR_line_MHz": 4.48}, "S2": {"Vzz_1e21_V_per_m2": -5.44, "asymmetry": 0.47, "isotope": "33S", "quadrupole_coupling_size_MHz": 9.13, "highest_NQR_line_MHz": 4.73}}}, "ground_state": {"method": "r²SCAN", "program": "dft", "energy_above_hull_meV_per_atom": 0, "magnetic_order": "none"}, "notes_on_the_results": {"notes": ["In 10²¹ V/m², Vzz comes out as −10.1 (asymmetry 0.15) at Pt. That isn't given as a value, since it's what is left of large parts that cancel, on which our codes have disagreed.", "By Löwdin's projections, Cu's d orbitals hold 9.72 electrons, and dxy + dx²−y² − (dxz + dyz)/2 − dz² is −0.01, with z along the axis of Vzz. These counts move charge from anions to cations, so they compare only between sites with like neighbours, and to about 0.03 electron. A positive imbalance makes Vzz more positive, but uneven p orbitals, which aren't counted, often outweigh it.", "Where the asymmetry is near 1, Vzz's sign and axis say little."]}, "run_times": {"this_property": ["r²SCAN single point with electric field gradients (14 atoms, 192 k-points): 17 s on 4 vCPUs (AMD EPYC).", "r²SCAN single point (14 atoms, 192 k-points): 23 s on 4 vCPUs (AMD EPYC).", "Together these used 2.7 vCPU-minutes."]}}